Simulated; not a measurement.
{"formula": "Sn2Te5", "space_group": "C2/m", "property": "point defect", "of": {"defect": "Sn vacancy"}, "method": {"name": "r²SCAN+rVV10 supercell at one k-point, searched from several starting structures in PBEsol, corrected for its size, and set against HSE06's band edges", "program": "VASP 6.6.1, with our DFT code for the band edges and the permittivity, and pydefect 0.10.1 for the correction"}, "notes": ["Charges from +2 to −2 were calculated, in a supercell of 49 atoms whose images lie 9.7 Å apart. There, at one mean-value k-point, away from Γ, VASP relaxed 15 defect structures with PBEsol, and then, with r²SCAN+rVV10, the best at each charge that the defect held. A relaxation stops, often at its first step in the second functional, once it is predicted to gain under 4 meV more in the first or 8 meV in the second, and that gain is counted. One that runs out of steps may have up to 50 meV left. The size correction (after Kumagai and Oba) uses a static permittivity of 18 to 105 by axis."], "caution": "Some of these results are doubtful; see the notes after them.", "values": {"stable_charges": null, "transition_levels": null, "formation_energy_with_fermi_level_at_valence_band_top_eV": null, "formation_energy_with_fermi_level_in_mid_gap_eV": null}, "structure": {"cell": {"a": 14.419, "b": 4.288, "c": 9.673, "beta": 124.97}, "sites": [["Sn", "4i", 0.3779, 0, 0.6386], ["Te", "2a", 0, 0, 0], ["Te", "4i", 0.1191, 0, 0.5709], ["Te", "4i", 0.3899, 0, 0.0872]], "relaxed_in": "r²SCAN+rVV10", "starting_structure": "a calculated one from the Alexandria database"}, "ground_state": {"method": "r²SCAN+rVV10", "program": "our DFT code", "energy_above_hull_meV_per_atom": 74, "magnetic_order": "none"}, "notes_on_the_results": {"notes": ["The band edges are HSE06's, by our DFT code, 0.4 eV apart. Aligned by the mean electrostatic potential, HSE06's valence-band top lies 0.10 eV below r²SCAN+rVV10's, and its conduction-band bottom 0.11 eV above r²SCAN+rVV10's, whose gap is 0.18 eV with the supercell's settings. These values leave out spin–orbit coupling, which narrows the ground state's gap by 0.05 eV. Unless it is said below, a deep level stays put while those edges move, so its depth changes by that edge's shift.", "The defect's levels aren't settled, since at a charge of +2 the whole cell rearranged. Started from the same rearrangement, the perfect supercell gains nothing that matters in PBEsol, so the rearrangement is the defect's own, and reaches too far for this cell.", "The study goes on without counting those runs of the defect, so none of the numbers below is settled. That leaves no calculated state at a charge of +2, though one there may be stable. It may lie far lower, so any formation energy below may be far too high, and any charge beyond those that were calculated is a guess. As the Fermi level rises through the gap, the defect's charge goes from 0 to −1, then −2. (0/−1) isn't settled: at a charge of 0, a further hole may well be held like the one before it, but this method can't show by how much. (−1/−2) isn't settled: at a charge of −1, its hole might trap itself in so polar a crystal, and no distortion that would trap it was calculated. It isn't known whether the defect can turn positive.", "At a charge of −2, its 4 nearest Te (at first 2.84 to 3.40 Å away) move by up to 0.2 Å inwards.", "Formation energy, not settled: 0.14 eV with the Fermi level in mid-gap (0.52 eV or less at the valence-band top and −0.25 eV at the conduction-band bottom), under the conditions of growth that favour the defect most, with a chemical potential, counted from the element at 0 K, of −0.59 eV for Sn, in equilibrium with elemental Te and solid Sn₃Te₄ from Alexandria. Where the energy is below zero, the defect would form until it had moved the Fermi level. These energies put the crystal 74 meV per atom above its competing phases of other formulas, so it is taken as level with them, which narrows the chemical potentials' range or fixes them.", "At a charge of +2 at least one starting structure didn't settle, or rearranged the whole cell, and is left out.", "These further numbers aren't settled. A state at a charge of −1 isn't counted, since a carrier might trap itself more deeply. A state at a charge of +2 isn't counted, since the whole cell rearranged. If they are counted, then by r²SCAN+rVV10's own states, at +2, 0, −1 and −2, (−1/−2) lies 0.17 eV inside the valence band, (+2/−2) lies 0.13 eV above the valence-band top and the metastable (0/−1) lies 0.15 eV above the valence-band top. A carrier in a wide orbital is counted from its band edge there, and moves with it from r²SCAN to HSE06. The energy of so spread a hole depends on the cell. At its one k-point, the perfect crystal's highest filled level lies 0.41 eV below the valence-band top.", "The remaining notes are on the crystal's structure and ground state.", "In r²SCAN+rVV10, a gap as narrow as this crystal's is often half the real one, or less."], "on_the_method": {"known_error": "This sort of defect wasn't checked systematically, but donors' levels deeper than 0.1 eV were 0.4 eV from measured ones on average, and anion vacancies' 0.6 eV; formation energies were 0.5 eV off for Schottky and Frenkel pairs, nearly all in halides, and a like calculation of neutral oxygen vacancies was 0.8 eV off."}}, "run_times": {"this_property": ["Our DFT code, r²SCAN single point, 2 runs (7 atoms): 7 s (180 k-points) and 10 s (48 k-points) on 4 vCPUs.", "Our DFT code, r²SCAN single point with band energies, 2 runs (7 atoms, 108 k-points): 18 s (bands at 27 k-points) and 40 s (bands at 169 k-points) on 4 vCPUs (Intel Xeon Platinum 8375C).", "Our DFT code, HSE06 single point with band energies, 2 runs (7 atoms, 81 k-points): 2.7 min (bands at 5 k-points) and 4.6 min (bands at 8 k-points) on 16 vCPUs.", "Our DFT code, r²SCAN single point with band energies (7 atoms, 81 k-points, bands at 4 k-points): 14 s on 4 vCPUs (Intel Xeon Platinum 8488C).", "Our DFT code, r²SCAN DFPT Γ-point phonons, permittivity and Born charges with their ground state (7 atoms, 180 k-points, 300-point k-mesh for the density and further k-points of its own for the field's response): 25 min on 4 vCPUs (Intel Xeon Platinum 8124M).", "Our DFT code, r²SCAN DFPT Γ-point phonons with their ground state (7 atoms, 648 k-points): 4.9 min on 16 vCPUs (Intel Xeon).", "pydefect, finite-size charge corrections, 15 runs: 2 to 3 s each on 4 vCPUs, summing to 35 s.", "Its runs, timed or not, include those on the perfect crystal, and any on an element, but not those behind its hull of competing phases."]}}